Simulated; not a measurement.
{"formula": "Rb4Pu3O10", "space_group": "P2_1/c", "property": "Bader charges", "method": {"name": "r²SCAN+U (U = 1 eV on Pu), with Bader's analysis of the density", "program": "our DFT code", "known_error": "In our tests on over 100 crystals, our DFT code's and VASP's mean charges of an element differed by 0.01 e in the median, and by about 0.3 e at most, in perchlorates, where our DFT code's match a calculation with all the electrons."}, "notes": ["Sites are numbered by element in the order of the structure's list, and are given only where an element's atoms differ by 0.05 e or more.", "A Bader charge is not an oxidation state: in a salt it's usually smaller, and in an alloy it also counts how the atoms share the space.", "Our own script averages the atoms' charges, and gives any maximum of the density on a bond between two like atoms of a non-metal or metalloid to those atoms.", "The values leave out spin–orbit coupling.", "The remaining notes are on the crystal's structure and ground state.", "The crystal's structure is within 0.1 Å of space group Cmce.", "An order of f orbitals can distort a crystal far more here than it really does.", "The ground state's band edges weren't searched for again with spin–orbit coupling, so its gap with that may be too wide. The ground state's two gaps alone don't show whether spin–orbit coupling has inverted the bands.", "With spin–orbit coupling a gap in r²SCAN+U is usually too narrow, unless the bands are inverted, so it needn't be nearer the real one than the gap without.", "r²SCAN+U can choose the wrong magnetic order, or give one to a crystal that really has none."], "caution": "The crystal's structure or ground state is in some doubt; see the notes after the results.", "values": {"mean_charges_e": {"Rb": 0.85, "Pu": 2.59, "O": -1.12}, "charges_of_unlike_sites_e": {"Pu1": 2.43, "Pu2": 2.67, "O1": -1.24, "O2": -1.06, "O3": -1.13, "O4": -1.13, "O5": -1.03}, "mean_basin_volumes_Å3": {"Rb": 24.2, "Pu": 14.7, "O": 15.2}}, "structure": {"cell": {"a": 15.866, "b": 6.145, "c": 6.146, "beta": 101.1}, "sites": [["Rb", "4e", 0.1377, 0.0009, 0.5685], ["Rb", "4e", 0.4118, 0.5005, 0.2056], ["Pu", "2a", 0, 0, 0], ["Pu", "4e", 0.2783, 0.5, 0.6386], ["O", "4e", 0.0009, 0.2481, 0.2469], ["O", "4e", 0.1542, 0.003, 0.0746], ["O", "4e", 0.2794, 0.2367, 0.9], ["O", "4e", 0.2795, 0.7368, 0.8793], ["O", "4e", 0.4004, 0.5031, 0.7021]], "relaxed_in": "r²SCAN+U (U = 1 eV on Pu)", "starting_structure": "a calculated one from the Alexandria database"}, "ground_state": {"method": "r²SCAN+U", "program": "our DFT code", "energy_above_hull_meV_per_atom": 52, "magnetic_order": "ferromagnetic", "kind_of_order_is_decided_in_this_method": false}, "notes_on_the_results": {"notes": ["The remaining notes are on the crystal's structure and ground state.", "The crystal's relaxation began in space group I4/mmm with 17 atoms in the primitive cell, and didn't keep that symmetry.", "The ground state's moments on plutonium are the spins alone, without the orbital moments that spin–orbit coupling brings. The real moments on plutonium, and their order, may be quite different, or they may vanish.", "The magnetic order is undecided, since an order that lay near or below parallel spins in rougher runs has no final run on this structure."]}, "run_times": {"this_property": ["Our DFT code, r²SCAN+U single point with Bader charges (34 atoms, 72 k-points, spin-polarised): 4.5 min on 16 vCPUs (Intel Xeon)."]}}